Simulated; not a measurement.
{"formula": "Cd2SeS", "space_group": "P-4m2", "property": "Seebeck coefficient against doping and temperature", "of": {"carriers": "holes"}, "method": {"name": "Boltzmann equation at a constant relaxation time, on HSE06's bands with spin–orbit coupling, as our own script fitted them to its levels and r²SCAN's", "program": "The DFT code and BoltzTraP2 26.3.1", "known_error": "In our only tests with gaps over 1 eV in r²SCAN, on three oxides and TiCoSb, whose gaps reach 2.2 eV, it fell short of all 14 measured coefficients, typically by a third."}, "notes": ["BoltzTraP2 interpolated the bands from 185 k-points that symmetry leaves distinct, and misses further points near the edges by about 1 meV.", "Each mass is that of one parabolic band with as many holes and the same conductivity or Seebeck coefficient.", "The values without an axis are for grains of all orientations side by side.", "While one sign of carrier conducts, the coefficient depends on how the relaxation time changes with energy, and not on its length. The second set of values has scattering in proportion to the density of states, which in doped crystals missed measurements by more, nearly always falling short, and sometimes had the wrong sign.", "Doping only moves the Fermi level in the static crystal's bands, which is crude at 10²¹ per cm³. Phonon drag and polarons are left out, and whether the crystal can be so doped or so heated isn't calculated.", "The remaining notes are on the crystal's structure and ground state.", "The gap in r²SCAN+rVV10 is typically 20 to 30% too narrow, by our tests."], "caution": "Some of these results are doubtful; see the notes after them.", "structure": {"cell": {"a": 4.226, "c": 5.973}, "sites": [["Cd", "2g", 0, 0.5, 0.2621], ["Se", "1a", 0, 0, 0], ["S", "1c", 0.5, 0.5, 0.5]], "relaxed_in": "r²SCAN+rVV10", "starting_structure": "a calculated one from the Open Quantum Materials Database"}, "values": {"net_doping_per_cm3": [1e+18, 1e+19, 1e+20, 1e+21], "seebeck_coefficient_microvolt_per_K": {"300 K": [497, 307, 148, 56], "600 K": [625, 428, 243, 108], "900 K": [700, 502, 310, 150]}, "seebeck_coefficient_with_scattering_by_density_of_states_microvolt_per_K": {"300 K": [376, 195, 82, 23], "600 K": [519, 325, 156, 51], "900 K": [598, 401, 215, 79]}, "seebeck_coefficient_by_axis_microvolt_per_K": {"a": {"300 K": [491, 302, 147, 56], "600 K": [624, 427, 242, 108], "900 K": [700, 503, 311, 153]}, "c": {"300 K": [512, 318, 150, 56], "600 K": [629, 432, 244, 106], "900 K": [699, 501, 308, 144]}}, "conductivity_over_relaxation_time_1e18_per_ohm_m_s": {"300 K": [0.035, 0.35, 3.2, 28], "600 K": [0.032, 0.32, 3.1, 28], "900 K": [0.03, 0.3, 3.0, 28]}, "conductivity_over_relaxation_time_by_axis_1e18_per_ohm_m_s": {"a": {"300 K": [0.038, 0.37, 3.4, 29], "600 K": [0.033, 0.33, 3.2, 29], "900 K": [0.031, 0.31, 3.1, 29]}, "c": {"300 K": [0.03, 0.3, 3.0, 26], "600 K": [0.029, 0.29, 2.8, 26], "900 K": [0.027, 0.27, 2.7, 25]}}, "undoped_seebeck_coefficient_microvolt_per_K": {"900 K": -664}, "undoped_seebeck_coefficient_with_scattering_by_density_of_states_microvolt_per_K": {"900 K": -934}, "undoped_seebeck_coefficient_by_axis_microvolt_per_K": {"a": {"900 K": -652}, "c": {"900 K": -690}}, "undoped_conductivity_over_relaxation_time_1e18_per_ohm_m_s": {"900 K": 0.00015}, "undoped_conductivity_over_relaxation_time_by_axis_1e18_per_ohm_m_s": {"a": {"900 K": 0.00015}, "c": {"900 K": 0.00015}}, "undoped_carriers_of_each_sign_per_cm3": {"900 K": 760000000000000.0}, "fermi_level_below_the_valence_band_top_eV": {"300 K": [-0.07, -0.01, 0.07, 0.26], "600 K": [-0.22, -0.1, 0.03, 0.24], "900 K": [-0.4, -0.22, -0.03, 0.22]}, "conductivity_mass_in_electron_masses": {"300 K": [0.79, 0.81, 0.87, 0.99], "600 K": [0.89, 0.89, 0.91, 0.99], "900 K": [0.94, 0.94, 0.95, 1.0]}, "seebeck_mass_in_electron_masses": {"300 K": [1.0, 1.1, 1.3, 1.9], "600 K": [1.4, 1.4, 1.5, 2.0], "900 K": [1.7, 1.7, 1.7, 2.0]}, "highest_power_factor_over_relaxation_time_1e10_W_per_m_K2_s": {"300 K": 8.8, "600 K": 33, "900 K": 63}, "doping_at_that_power_factor_per_cm3": {"300 K": 1e+21, "600 K": 1e+21, "900 K": 1e+21}, "seebeck_coefficient_at_that_power_factor_microvolt_per_K": {"300 K": 56, "600 K": 108, "900 K": 150}, "with_a_coefficient_of_at_least_100_microvolt_per_K": {"highest_power_factor_over_relaxation_time_1e10_W_per_m_K2_s": {"300 K": 7.7}, "doping_at_that_power_factor_per_cm3": {"300 K": 2e+20}, "seebeck_coefficient_at_that_power_factor_microvolt_per_K": {"300 K": 101}}, "gap_of_these_bands_eV": 1.67}, "ground_state": {"method": "r²SCAN+rVV10", "program": "dft", "energy_above_hull_meV_per_atom": 7, "magnetic_order": "none"}, "notes_on_the_results": {"notes": ["The bands are r²SCAN's, corrected by a fit to HSE06's own levels at 58 k-points. Near the edges the fit misses a point that is left out of it by about 1 meV, on average.", "The bands have a gap of 1.67 eV, against a gap of 1.19 eV in r²SCAN with spin–orbit coupling.", "Within 0.3 eV of their top, the valence bands have maxima at Γ (one valley), at Γ (one valley, 0.05 eV lower) and at Γ (one valley, 0.28 eV lower).", "The undoped values hang on the gap, and the coefficient above all on the assumption that electrons and holes have the same relaxation time. At 900 K they hold only for a perfect crystal, since a real one's defects can outnumber so few carriers. At 900 K the coefficient can be tens of μV/K off, since the sums count no state over 18 kT from the Fermi level. At 300 and 600 K the gap is too wide for the sums to give them.", "The highest power factor is sought among the dopings of 10¹⁷ to 10²¹ per cm³ that give the coefficient the carriers' own sign, and leave the Fermi level within 0.5 eV of the gap. At 300, 600 and 900 K it is still rising at one of those limits. At 300 K its coefficient is under 100 μV/K in size, so the carriers' own conduction of heat would leave a poor thermoelectric."]}, "run_times": {"this_property": ["r²SCAN single point, 2 runs (4 atoms): 4 s (96 k-points) and 8 s (392 k-points) on 4 vCPUs (AMD EPYC).", "r²SCAN single point with band energies, 2 runs (4 atoms, 96 k-points): 6 s (bands at 3 k-points) and 7 s (bands at 78 k-points) on 4 vCPUs (AMD EPYC).", "r²SCAN+SOC single point with band energies, 4 runs (4 atoms, 96 k-points): from 11 s (bands at 16 k-points) to 21 s (bands at 63 k-points) on 4 vCPUs (AMD EPYC), summing to 62 s.", "r²SCAN+SOC single point with band energies (4 atoms, 96 k-points, bands at 91 k-points): 9 s on 16 vCPUs (AMD EPYC).", "Gaussian-process model of a hybrid's correction to the bands, 3 runs: 1 to 2 s each on 4 vCPUs (AMD EPYC), summing to 4 s.", "HSE06+SOC single point with band energies, 2 runs (4 atoms, 64 k-points, light settings): 47 s (bands at 24 k-points) and 60 s (bands at 19 k-points) on 16 vCPUs (AMD EPYC).", "BoltzTraP2, band interpolation and Boltzmann transport (4 atoms, 8 bands, 185 irreducible k-points): 14 s on 4 vCPUs (AMD EPYC).", "BoltzTraP2, band interpolation and search for valleys (4 atoms, 8 bands, 185 irreducible k-points): 13 s on 4 vCPUs (AMD EPYC).", "Together these used 39 vCPU-minutes."]}}